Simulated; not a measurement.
{"formula": "LaY2In", "space_group": "Immm", "property": "plasma frequency and Fermi velocity", "method": {"name": "r²SCAN", "program": "The DFT code and BoltzTraP2 26.3.1", "known_error": "In our tests on 28 metals, its plasma frequencies missed the measured ones by 13% in the median and were mostly too high, most of all in the magnets Fe and FeSn, at 1.7 and 2.6 times the measured."}, "notes": ["BoltzTraP2 interpolated the bands from 249 irreducible k-points. The sums over the Fermi surface are at 300 K, without spin–orbit coupling. The plasma frequency is Drude's, unscreened. All electrons are taken to have one mean free path λ, which isn't calculated. Correlations that make electrons heavier are left out."], "structure": {"cell": {"a": 3.911, "b": 5.625, "c": 11.653}, "sites": [["La", "2a", 0, 0, 0], ["Y", "4j", 0.5, 0, 0.2824], ["In", "2c", 0.5, 0.5, 0]], "relaxed_in": "r²SCAN", "starting_structure": "a calculated one from the Alexandria database"}, "values": {"plasma_frequency_eV": 3.02, "rms_fermi_velocity_1e5_m_per_s": 3.15, "resistivity_times_mean_free_path_1e-16_ohm_m2": 17.7, "lowest_plasma_frequency_eV": 2.59, "highest_plasma_frequency_eV": 3.48, "resistivity_times_mean_free_path_along_best_axis_1e-16_ohm_m2": 14.1, "resistivity_times_mean_free_path_along_worst_axis_1e-16_ohm_m2": 22.9}, "ground_state": {"method": "r²SCAN", "program": "dft", "energy_above_hull_meV_per_atom": 73, "magnetic_order": "none"}, "notes_on_the_results": {"notes": ["The plasma frequency is 3.48 eV along a, 2.93 along b and 2.59 along c, with a root mean square of 3.02. On their own k-mesh, these sums have 1.13 states per eV and atom at the Fermi level.", "The resistivity times λ is 14.1 × 10⁻¹⁶ Ω m² along a, 18.3 along b and 22.9 along c, with a harmonic mean of 17.7."]}, "run_times": {"this_property": ["r²SCAN single point with band energies, 3 runs (4 atoms, 360 k-points): from 17 s (bands at 103 k-points) to 29 s (bands at 320 k-points) on 4 vCPUs (Intel Xeon), summing to 71 s.", "BoltzTraP2, band interpolation and Boltzmann transport, 2 runs (4 atoms, 5 bands): 3 s (103 irreducible k-points) and 5 s (249 irreducible k-points) on 4 vCPUs (Intel Xeon).", "Together these used 5.3 vCPU-minutes."]}}